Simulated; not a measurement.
{"molecule": "ZrPhCl3", "what": "How trichloro(phenyl)zirconium ionises, takes up an electron and breaks into ions, in the gas", "formula": "C6H5Cl3Zr", "ligands": {"Ph": "phenyl"}, "about": "Each species is calculated as one molecule in vacuum, in its lowest form found. Molecules are chosen to fill series, and some have never been made.", "series": ["The ions of MPhCl3, in the gas", "The ions of ZrCl3X, in the gas", "Ions by the loss of Ph from MPhCl3, in the gas", "Ions by the loss of X from ZrCl3X, in the gas", "Ions by the loss of Cl from MPhCl3, in the gas", "Ions by the loss of Cl from ZrCl3X, in the gas"], "method": {"program": "PySCF 2.15.1, with density fitting. Our own code converges most of its orbitals, by direct minimisation, moves the atoms, and does some of its sums in a faster order.", "structures": "Relaxed in ωB97X-D3(BJ) and def2-TZVP (def2-SVP on C and H past 12 atoms), with core potentials beyond Kr, and with diffuse s and p functions for an anion. Differences of its forces gave the harmonic vibrations. Hirshfeld's charges and spins rest on spherical, spin-restricted Hartree–Fock atoms in their ground configurations, with fractional fillings.", "search": "A neutral's shapes, conformers and spins were searched with the learned potential OrbMol-v2, and then with DFT. Each ion was relaxed in its likely spins, first in def2-SVP, from the neutral's structure, from forms that the potential proposed and, with up to 8 atoms, from stretched and bent ones. It's the lowest form that any start reached, even if its bonds changed. Other isomers weren't searched for, and may lie lower.", "energies": "Differences of single points on those structures, with all electrons and scalar relativity (X2C), in x2c-TZVPPall with diffuse s, p and d functions (on H, x2c-TZVPall with a diffuse s). Each electronic state is the lowest found in ωB97X-D3(BJ), and the other methods start from it. Open shells are unrestricted, and so is a singlet where that was found to lower it. The main method is ωB97M-V, whose VV10 term is added after convergence, and B2GP-PLYP is a double hybrid. Each species has the spin that is lowest in ωB97M-V, unless all three other functionals put another lower. PBE0, and r²SCAN more so, tend to spread a hole or an extra electron too widely, which makes such ions too stable. An anion counts only if it holds its electron, in ωB97M-V and at its own structure, since the energy of one that doesn't depends on the basis.", "shared_terms": "Every method's value includes the same spin–orbit shift, from two-component X2C with Boettger's screening, in a split-valence basis, with 30% exact and 70% non-collinear Slater exchange, whose spin part is scaled where a transition metal's spin would otherwise change. In tests that scaling itself lowered a state by up to 0.14 eV (2% of an ionisation energy), and which states had it isn't recorded. The shift can also miss much of a degenerate level's lowering, which matters most in small radicals of heavy metals. Adiabatic values and thresholds are for 0 K, with the same unscaled zero-point energies. Vertical ones have none. An affinity is positive where the anion lies below the neutral.", "neutrals_whose_search_was_refined_in_PBE0-D3(BJ)_in_dft": ["ZrPhCl3", "ZrCl3", "Ph"]}, "checks_against_measurements": ["On 24 measured vertical ionisation energies of transition metals' compounds (d⁰ and d¹⁰ halides and oxides, metallocenes and two carbonyls), ωB97M-V is off by a mean of 0.22 eV (2.3%), which passes the limit of 5% that was set beforehand, as do its trends. It had no case like this one, so this counts as unchecked.", "On 23 measured adiabatic ionisation energies of transition metals' compounds (small oxides, carbonyls, Cp compounds and three monofluorides), ωB97M-V is off by a mean of 0.22 eV (2.9%), which passes the limit of 5% that was set beforehand, as do its trends. It had no case like this one, so this counts as unchecked.", "On 36 measured adiabatic electron affinities of transition metals' compounds (mostly oxides and carbonyls, with only two halides), ωB97M-V is off by a mean of 0.20 eV (9.8%), which passes the limit of 12% that was set beforehand, as do its trends. It had no case like this one, so this counts as unchecked.", "On 14 measured vertical detachment energies (two thirds of them of metal halides' closed-shell anions), ωB97M-V is off by a mean of 0.13 eV (2.7%), but that is too few to judge. It gave no value for 1 more. Its mean signed error is -2.0%, and its largest is 0.22 eV. Its differences between related molecules are 17% off, and 5 of the 5 that are clearly not zero have the right sign. The other methods' mean errors are PBE0-D3(BJ) 11.1% on 14, r²SCAN-D4 15.0% on 14, B2GP-PLYP-D3(BJ) 5.4% on 14, CCSD(T) 1.2% on 14.", "On 16 measured thresholds of dissociative ionisation (of halomethanes, three hydrides and three carbonyls), ωB97M-V is off by a mean of 0.25 eV (2.1%), which passes the limit of 3% that was set beforehand, as do its trends. It had no case like this one, so this counts as unchecked.", "Vertical affinities and the other thresholds have no check of their own."], "check_of_the_search": "120 of these molecules, of up to 25 atoms, were drawn at random and calculated again from other starts, with twice the search. Of 63 main-group ones, 59 kept their ionisation energies and adiabatic affinity within 0.05 eV (about 0.5% of an ionisation energy), and in 1 a value changed by over 0.2 eV or only one search found the ion. Of 57 with a transition metal, 54 kept their ionisation energies and adiabatic affinity within 0.05 eV (about 0.5% of an ionisation energy), and in none a value changed by over 0.2 eV or only one search found the ion.", "check_in_a_second_code": "Psi4 1.11 repeated ωB97M-V's single points for 56 small molecules drawn at random, from its own first guess and with no search for the electronic state. Of 99 adiabatic ionisation energies and affinities, 88 agree within 0.02 eV (about 0.2% of an ionisation energy, or 1% of an affinity), and 9 differ by over 0.1 eV. In 8 of those Psi4's total energies are the higher, as they would be if it stopped in a higher state. The median difference is 0.3 meV. ", "doubts": ["Some of these results are doubtful; see the notes after them."], "ionisation": {"vertical_ionisation_energy": {"eV": {"ωB97M-V": 9.44, "PBE0-D3(BJ)": 9.39, "r²SCAN-D4": 9.31, "B2GP-PLYP-D3(BJ)": 9.51}, "agreement": "They agree on its sign, and span 0.20 eV (2% of ωB97M-V's).", "of_which_eV": {"spin–orbit": 0.0}}, "adiabatic_ionisation_energy": {"eV": {"ωB97M-V": 8.91, "PBE0-D3(BJ)": 8.77, "r²SCAN-D4": 8.65, "B2GP-PLYP-D3(BJ)": 8.86}, "agreement": "They agree on its sign, and span 0.26 eV (3% of ωB97M-V's).", "of_which_eV": {"zero-point": -0.03, "spin–orbit": 0.0}}, "the_ion's_relaxation_from_the_neutral's_structure_in_ωB97M-V_eV": -0.5, "the_orbital_that_is_emptied_in_ωB97M-V": {"percent_on": {"C 2p": 93}, "rms_radius_Å": 2.0, "without_that_electron_it_is_a": "doublet"}}, "attachment": {"vertical_electron_affinity": {"eV": {"ωB97M-V": 1.08, "PBE0-D3(BJ)": 1.13, "r²SCAN-D4": 1.11, "B2GP-PLYP-D3(BJ)": 0.92}, "agreement": "They agree on its sign, and span 0.21 eV (19% of ωB97M-V's).", "of_which_eV": {"spin–orbit": 0.0}}, "adiabatic_electron_affinity": {"eV": {"ωB97M-V": 1.48, "PBE0-D3(BJ)": 1.41, "r²SCAN-D4": 1.39, "B2GP-PLYP-D3(BJ)": 1.3}, "agreement": "They agree on its sign, and span 0.18 eV (12% of ωB97M-V's).", "of_which_eV": {"zero-point": 0.05, "spin–orbit": 0.0}}, "anion's_vertical_detachment_energy": {"eV": {"ωB97M-V": 1.9, "PBE0-D3(BJ)": 1.85, "r²SCAN-D4": 1.78, "B2GP-PLYP-D3(BJ)": 1.71}, "agreement": "They agree on its sign, and span 0.19 eV (10% of ωB97M-V's).", "of_which_eV": {"spin–orbit": 0.0}}, "the_ion's_relaxation_from_the_neutral's_structure_in_ωB97M-V_eV": -0.36, "the_extra_electron's_orbital_in_the_relaxed_anion_in_ωB97M-V": {"percent_on": {"Zr 4d": 71, "C 2p": 9, "Cl 3p": 9, "Zr 5s": 4, "beyond the free atoms' filled and partly filled shells": 6}, "rms_radius_Å": 1.9, "without_that_electron_it_is_a": "singlet"}}, "breaking": {"a_threshold_is": "The least energy that an electron has to bring, for two parts at rest in their lowest forms. An ion can appear later than that, since no barrier or rate of breaking is calculated, and attachment happens only at the molecule's resonances, which aren't calculated either. A negative threshold means that the step gives out energy. To break a bond into neutrals or an ion pair, an electron usually has to excite the molecule first, which can take several eV more than the energy given. Only the breaks that are listed were calculated, and another, such as one within a ligand or the loss of H2 or HX, may need less.", "breaks": [{"parts": [{"species": "ZrCl3", "name": "zirconium trichloride", "spins": {"ZrCl3": "doublet", "ZrCl3⁺": "singlet", "ZrCl3⁻": "singlet"}, "in_ωB97M-V_eV": {"adiabatic ionisation energy": 7.89, "adiabatic electron affinity": 1.42}}, {"species": "Ph", "name": "phenyl radical", "spins": {"Ph": "doublet", "Ph⁺": "singlet", "Ph⁻": "singlet"}, "in_ωB97M-V_eV": {"adiabatic ionisation energy": 8.08, "adiabatic electron affinity": 1.12}}], "thresholds": [{"bond dissociation energy at 0 K": "ZrPhCl3 → ZrCl3 + Ph", "eV": {"ωB97M-V": 3.41, "PBE0-D3(BJ)": 3.36, "r²SCAN-D4": 3.25, "B2GP-PLYP-D3(BJ)": 3.6}, "agreement": "They agree on its sign, and span 0.35 eV (10% of ωB97M-V's).", "of_which_eV": {"zero-point": -0.08, "spin–orbit": 0.0}}, {"dissociative ionisation": "e⁻ + ZrPhCl3 → ZrCl3⁺ + Ph + 2 e⁻", "eV": {"ωB97M-V": 11.3, "PBE0-D3(BJ)": 11.18, "r²SCAN-D4": 11.03, "B2GP-PLYP-D3(BJ)": 11.42}, "agreement": "They agree on its sign, and span 0.39 eV (3% of ωB97M-V's).", "of_which_eV": {"zero-point": -0.07, "spin–orbit": 0.0}, "dissociation_energy_of_ZrPhCl3⁺_into_these_in_ωB97M-V_eV": 2.39}, {"dissociative ionisation": "e⁻ + ZrPhCl3 → ZrCl3 + Ph⁺ + 2 e⁻", "eV": {"ωB97M-V": 11.49, "PBE0-D3(BJ)": 11.61, "r²SCAN-D4": 11.49, "B2GP-PLYP-D3(BJ)": 11.76}, "agreement": "They agree on its sign, and span 0.27 eV (2% of ωB97M-V's).", "of_which_eV": {"zero-point": -0.14, "spin–orbit": 0.0}, "dissociation_energy_of_ZrPhCl3⁺_into_these_in_ωB97M-V_eV": 2.58}, {"dissociative attachment": "e⁻ + ZrPhCl3 → ZrCl3⁻ + Ph", "eV": {"ωB97M-V": 1.99, "PBE0-D3(BJ)": 2.07, "r²SCAN-D4": 1.97, "B2GP-PLYP-D3(BJ)": 2.3}, "agreement": "They agree on its sign, and span 0.33 eV (17% of ωB97M-V's).", "of_which_eV": {"zero-point": -0.1, "spin–orbit": 0.0}, "dissociation_energy_of_ZrPhCl3⁻_into_these_in_ωB97M-V_eV": 3.48}, {"dissociative attachment": "e⁻ + ZrPhCl3 → ZrCl3 + Ph⁻", "eV": {"ωB97M-V": 2.29, "PBE0-D3(BJ)": 2.45, "r²SCAN-D4": 2.4, "B2GP-PLYP-D3(BJ)": 2.54}, "agreement": "They agree on its sign, and span 0.25 eV (11% of ωB97M-V's).", "of_which_eV": {"zero-point": -0.15, "spin–orbit": 0.0}, "dissociation_energy_of_ZrPhCl3⁻_into_these_in_ωB97M-V_eV": 3.77}, {"ion pair": "e⁻ + ZrPhCl3 → ZrCl3⁻ + Ph⁺ + e⁻", "eV": {"ωB97M-V": 10.07, "PBE0-D3(BJ)": 10.32, "r²SCAN-D4": 10.21, "B2GP-PLYP-D3(BJ)": 10.46}, "agreement": "They agree on its sign, and span 0.39 eV (4% of ωB97M-V's).", "of_which_eV": {"zero-point": -0.16, "spin–orbit": 0.0}}]}, {"parts": [{"species": "ZrPhCl2", "name": "dichloro(phenyl)zirconium", "spins": {"ZrPhCl2": "doublet", "ZrPhCl2⁺": "singlet", "ZrPhCl2⁻": "triplet"}, "in_ωB97M-V_eV": {"adiabatic ionisation energy, to ZrPhCl2⁺ (rearranged)": 6.7, "adiabatic electron affinity": 1.28}, "notes": ["ZrPhCl2⁺ has 1 new Zr–C contact at a bonding distance (2.45 Å) and 1 new Zr–H contact at a bonding distance (2.24 Å).", "In the search's def2-SVP, the lowest form with the neutral's bonds is a singlet 0.2 eV higher, which may not be a minimum."]}, {"species": "Cl", "name": "chlorine atom", "spins": {"Cl": "doublet", "Cl⁺": "triplet", "Cl⁻": "singlet"}, "in_ωB97M-V_eV": {"adiabatic ionisation energy": 12.99, "adiabatic electron affinity": 3.59}}], "thresholds": [{"bond dissociation energy at 0 K": "ZrPhCl3 → ZrPhCl2 + Cl", "eV": {"ωB97M-V": 5.07, "PBE0-D3(BJ)": 5.05, "r²SCAN-D4": 5.13, "B2GP-PLYP-D3(BJ)": 5.14}, "agreement": "They agree on its sign, and span 0.09 eV (2% of ωB97M-V's).", "of_which_eV": {"zero-point": -0.05, "spin–orbit": -0.04}}, {"dissociative ionisation": "e⁻ + ZrPhCl3 → ZrPhCl2⁺ (rearranged) + Cl + 2 e⁻", "eV": {"ωB97M-V": 11.77, "PBE0-D3(BJ)": 11.69, "r²SCAN-D4": 11.73, "B2GP-PLYP-D3(BJ)": 11.78}, "agreement": "They agree on its sign, and span 0.09 eV (1% of ωB97M-V's).", "of_which_eV": {"zero-point": -0.04, "spin–orbit": -0.04}, "dissociation_energy_of_ZrPhCl3⁺_into_these_in_ωB97M-V_eV": 2.85}, {"dissociative ionisation": "e⁻ + ZrPhCl3 → ZrPhCl2 + Cl⁺ + 2 e⁻", "eV": {"ωB97M-V": 18.05, "PBE0-D3(BJ)": 18.02, "r²SCAN-D4": 18.15, "B2GP-PLYP-D3(BJ)": 18.03}, "agreement": "They agree on its sign, and span 0.13 eV (1% of ωB97M-V's).", "of_which_eV": {"zero-point": -0.05, "spin–orbit": -0.01}, "dissociation_energy_of_ZrPhCl3⁺_into_these_in_ωB97M-V_eV": 9.14}, {"dissociative attachment": "e⁻ + ZrPhCl3 → ZrPhCl2⁻ + Cl", "eV": {"ωB97M-V": 3.79, "PBE0-D3(BJ)": 3.71, "r²SCAN-D4": 3.74, "B2GP-PLYP-D3(BJ)": 3.97}, "agreement": "They agree on its sign, and span 0.26 eV (7% of ωB97M-V's).", "of_which_eV": {"zero-point": -0.1, "spin–orbit": -0.04}, "dissociation_energy_of_ZrPhCl3⁻_into_these_in_ωB97M-V_eV": 5.27}, {"dissociative attachment": "e⁻ + ZrPhCl3 → ZrPhCl2 + Cl⁻", "eV": {"ωB97M-V": 1.48, "PBE0-D3(BJ)": 1.53, "r²SCAN-D4": 1.55, "B2GP-PLYP-D3(BJ)": 1.64}, "agreement": "They agree on its sign, and span 0.16 eV (11% of ωB97M-V's).", "of_which_eV": {"zero-point": -0.05, "spin–orbit": 0.0}, "dissociation_energy_of_ZrPhCl3⁻_into_these_in_ωB97M-V_eV": 2.97}, {"ion pair": "e⁻ + ZrPhCl3 → ZrPhCl2⁺ (rearranged) + Cl⁻ + e⁻", "eV": {"ωB97M-V": 8.18, "PBE0-D3(BJ)": 8.17, "r²SCAN-D4": 8.16, "B2GP-PLYP-D3(BJ)": 8.27}, "agreement": "They agree on its sign, and span 0.11 eV (1% of ωB97M-V's).", "of_which_eV": {"zero-point": -0.04, "spin–orbit": 0.0}}]}], "notes": ["In ωB97M-V the lowest dissociative ionisation here is e⁻ + ZrPhCl3 → ZrCl3⁺ + Ph + 2 e⁻, at 11.30 eV. It's the lowest in the other methods too.", "In ωB97M-V the lowest dissociative attachment here is e⁻ + ZrPhCl3 → ZrPhCl2 + Cl⁻, at 1.48 eV. It's the lowest in the other methods too."]}, "structures": [{"species": "ZrPhCl3", "spin": "singlet", "in_ωB97X-D3(BJ)": {"parts": [{"part": "Zr", "count": 1, "Hirshfeld_charge_e": 0.64}, {"part": "Ph", "count": 1, "distances_Å": {"Zr–C": 2.165}, "Hirshfeld_charge_e": -0.09}, {"part": "Cl", "count": 3, "distances_Å": {"Zr–Cl": 2.327}, "Hirshfeld_charge_e": -0.18}], "angles_degrees": {"C–Zr–Cl": [106, 107], "Cl–Zr–Cl": [111, 113]}, "zero_point_energy_eV": 2.573, "atoms_Å": "Zr 0.000 0.000 0.000; C 2.677 -0.057 1.474; C 4.019 -0.319 1.757; C 4.800 -1.005 0.825; C 4.244 -1.429 -0.386; C 2.902 -1.165 -0.666; C 2.096 -0.474 0.260; H 2.079 0.484 2.220; H 4.456 0.012 2.704; H 5.852 -1.212 1.043; H 4.860 -1.965 -1.112; H 2.481 -1.503 -1.619; Cl -0.588 -0.728 -2.131; Cl -0.197 2.307 0.249; Cl -1.144 -1.136 1.678"}}, {"species": "ZrPhCl3⁺", "spin": "doublet", "⟨S²⟩_in_ωB97M-V": 0.75, "starts_relaxed": {"by the learned potential": 20, "by DFT": 2}, "in_ωB97X-D3(BJ)": {"parts": [{"part": "Zr", "count": 1, "Hirshfeld_charge_e": 0.7, "Hirshfeld_spin": 0.08}, {"part": "Ph", "count": 1, "distances_Å": {"Zr–C": 2.354}, "Hirshfeld_charge_e": 0.57, "Hirshfeld_spin": 0.9}, {"part": "Cl", "count": 3, "distances_Å": {"Zr–Cl": 2.282}, "Hirshfeld_charge_e": -0.09, "Hirshfeld_spin": 0.0}], "angles_degrees": {"C–Zr–Cl": [105, 106], "Cl–Zr–Cl": [113, 114]}, "zero_point_energy_eV": 2.54, "atoms_Å": "Zr 0.000 0.000 0.000; C 2.153 -1.114 1.773; C 3.421 -0.520 1.745; C 4.165 -0.507 0.556; C 3.670 -1.070 -0.628; C 2.407 -1.675 -0.642; C 1.671 -1.567 0.541; H 1.568 -1.178 2.696; H 3.835 -0.095 2.663; H 5.169 -0.073 0.561; H 4.276 -1.069 -1.538; H 2.012 -2.160 -1.541; Cl -1.003 -0.839 -1.870; Cl 1.131 1.948 -0.380; Cl -1.363 0.098 1.827"}}, {"species": "ZrPhCl3⁻", "spin": "doublet", "⟨S²⟩_in_ωB97M-V": 0.76, "starts_relaxed": {"by the learned potential": 20, "by DFT": 3}, "in_ωB97X-D3(BJ)": {"parts": [{"part": "Zr", "count": 1, "Hirshfeld_charge_e": 0.42, "Hirshfeld_spin": 0.79}, {"part": "Ph", "count": 1, "distances_Å": {"Zr–C": 2.251}, "Hirshfeld_charge_e": -0.45, "Hirshfeld_spin": 0.11}, {"part": "Cl", "count": 2, "distances_Å": {"Zr–Cl": 2.429}, "Hirshfeld_charge_e": -0.32, "Hirshfeld_spin": 0.03}, {"part": "Cl", "count": 1, "distances_Å": {"Zr–Cl": 2.431}, "Hirshfeld_charge_e": -0.34, "Hirshfeld_spin": 0.04}], "angles_degrees": {"C–Zr–Cl": [99, 119], "Cl–Zr–Cl": [105, 130]}, "zero_point_energy_eV": 2.528, "atoms_Å": "Zr 0.000 0.000 0.000; C 1.101 -2.889 -0.935; C 1.762 -4.119 -0.857; C 2.509 -4.447 0.279; C 2.582 -3.526 1.329; C 1.914 -2.300 1.240; C 1.142 -1.937 0.111; H 0.534 -2.663 -1.847; H 1.699 -4.826 -1.693; H 3.031 -5.408 0.344; H 3.168 -3.764 2.225; H 2.000 -1.601 2.080; Cl -0.082 0.250 -2.415; Cl 1.229 1.264 1.671; Cl -2.320 0.059 0.723"}}], "notes_on_the_results": {"doubts": ["The methods disagree on the spin of ZrCl3⁻: the triplet is lower in PBE0-D3(BJ), by up to 0.02 eV. The relaxed ZrCl3⁻ is taken as the singlet in every method.", "In the reference determinant of B2GP-PLYP-D3(BJ), ZrCl3⁻ is a mixture of spins (⟨S²⟩ is 0.62, against 0.00 for a pure singlet), which makes B2GP-PLYP-D3(BJ) less sure.", "The singlet of ZrPhCl2⁻ lies too close to its triplet to be sure of its spin."]}, "run_times": ["ωB97X-D3(BJ) relaxations of a neutral species, with its vibrations, and its single points in four functionals and with spin–orbit coupling, and its ions at that structure, its Hartree–Fock orbitals and its dipole in small fields, in PySCF (15 atoms): 1,034 s on 16 vCPUs (AMD EPYC).", "search over the ions' shapes, conformers and spins, with the learned potential OrbMol-v2, 4 runs (4 to 15 atoms): 20 to 72 s each on 4 vCPUs (AMD EPYC, Intel Xeon).", "ωB97X-D3(BJ) relaxations of a cation, with its vibrations, and its single points in four functionals and with spin–orbit coupling, in PySCF (15 atoms): 1,450 s on 16 vCPUs (AMD EPYC).", "ωB97X-D3(BJ) relaxations of an anion, with its vibrations, and its single points in four functionals and with spin–orbit coupling, in PySCF (15 atoms): 1,784 s on 16 vCPUs (AMD EPYC).", "ωB97X-D3(BJ) relaxations of a neutral species, with its vibrations, and its single points in four functionals and with spin–orbit coupling, and its ions at that structure, its Hartree–Fock orbitals and its dipole in small fields, in PySCF, 3 runs (1 to 11 atoms): 20 to 1,164 s each on 4 vCPUs (AMD EPYC).", "ωB97X-D3(BJ) relaxations of a cation, with its vibrations, and its single points in four functionals and with spin–orbit coupling, in PySCF, 3 runs (1 to 11 atoms): 14 to 620 s each on 4 vCPUs (AMD EPYC).", "ωB97X-D3(BJ) relaxations of an anion, with its vibrations, and its single points in four functionals and with spin–orbit coupling, in PySCF, 3 runs (1 to 11 atoms): 13 to 1,141 s each on 4 vCPUs (AMD EPYC, Intel Xeon).", "search over shapes, conformers and spins, with the learned potential OrbMol-v2 (14 atoms): 28 s on 4 vCPUs (AMD EPYC).", "ωB97X-D3(BJ) relaxations of a neutral species, with its vibrations, and its single points in four functionals and with spin–orbit coupling, and its ions at that structure, its Hartree–Fock orbitals and its dipole in small fields, in PySCF (14 atoms): 1,470 s on 8 vCPUs (AMD EPYC).", "ωB97X-D3(BJ) relaxations of a cation, with its vibrations, and its single points in four functionals and with spin–orbit coupling, in PySCF (14 atoms): 1,075 s on 8 vCPUs (Intel Xeon).", "ωB97X-D3(BJ) relaxations of an anion, with its vibrations, and its single points in four functionals and with spin–orbit coupling, in PySCF (14 atoms): 1,965 s on 8 vCPUs (AMD EPYC)."]}